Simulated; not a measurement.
{"formula": "MoN", "space_group": "P6_3mc", "property": "electron–phonon coupling and superconductivity", "method": {"name": "An attempt at harmonic phonons and their coupling to the electrons by linear response in r²SCAN, without spin–orbit coupling", "program": "dft", "known_error": "In our tests, several metals that have been made had an imaginary phonon in PBEsol, and of the 48 that didn't, three had one in r²SCAN."}, "values": {"electron_phonon_coupling_lambda": null, "superconducting_temperature_K": null}, "structure": {"cell": {"a": 5.737, "c": 5.638}, "sites": [["Mo", "2a", 0, 0, 0], ["Mo", "6c", 0.4858, 0.5142, 0.0066], ["N", "2b", "1/3", "2/3", 0.7313], ["N", "6c", 0.1665, 0.8335, 0.263]], "relaxed_in": "r²SCAN", "starting_structure": "a measured one from the Crystallography Open Database"}, "measured": ["The measured superconducting critical temperature is 13.8 K, by magnetic susceptibility, on a powder (Wang et al., Scientific Reports, 2015)."], "ground_state": {"method": "r²SCAN", "program": "dft", "energy_above_hull_meV_per_atom": 33, "magnetic_order": "none"}, "notes_on_the_results": {"notes": ["No value is given. In r²SCAN it has an imaginary harmonic phonon, of 13.8i meV at Γ. The crystal may distort, or be held by its atoms' own motion, or the functional may be wrong. Over the two modes of that frequency, Mo has 72% of the atoms' mean square displacement and N 28%. That displacement is 73% in the plane of a and b and 27% along c. Of the mean square motion between Mo and its nearest neighbours (N), 6% is along the bonds and the rest across them. The run stops at the first phonon past about 2.5i meV, so any that it hadn't reached may be more strongly imaginary."]}, "run_times": {"this_property": ["r²SCAN single point (16 atoms, 4×4×4 k-mesh): 9 s on 4 vCPUs (AMD EPYC).", "r²SCAN relaxation, 2 runs (16 atoms): 10 s (7×7×7 k-mesh, 5 steps) and 16 s (9×9×9 k-mesh, 7 steps) on 16 vCPUs (AMD EPYC).", "r²SCAN DFPT electron–phonon coupling with its ground state, Boltzmann resistivity and Eliashberg equations, stopped early after an imaginary phonon (16 atoms, 6×6×6 k-mesh, 2×2×2 q-mesh): 6.9 min on 60 vCPUs (Intel Xeon).", "Together these used 7.0 vCPU-hours."]}}